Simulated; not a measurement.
{"formula": "Cu2Al2SeS3", "space_group": "C2", "property": "point defect", "of": {"defect": "interstitial H"}, "method": {"name": "r²SCAN supercell at one k-point, searched from several starting structures in PBEsol, corrected for its size, and set against HSE06's band edges", "program": "VASP 6.6.1, with our DFT code for the band edges and the permittivity, and pydefect 0.10.1 for the correction", "known_error": "Hydrogen's levels were 0.07 eV from measured ones on average in eight semiconductors; formation energies were 0.5 eV off for Schottky and Frenkel pairs, nearly all in halides, and a like calculation of neutral oxygen vacancies was 0.8 eV off."}, "notes": ["Charges from +1 to −1 were calculated, in a supercell of 48 atoms whose images lie 10.0 Å apart. There, at one mean-value k-point, away from Γ, VASP relaxed 14 defect structures with PBEsol, and then, with r²SCAN, the best at each charge that the defect held. A relaxation stops, often at its first step in the second functional, once it is predicted to gain under 4 meV more in the first or 8 meV in the second, and that gain is counted. One that runs out of steps may have up to 50 meV left. The size correction (after Kumagai and Oba) uses a static permittivity of 8.1 to 8.4 by axis.", "H₂ is taken as no richer than at 1000 K and 1 bar, and all else is at 0 K. Steam and hydrogen's other gaseous compounds are counted only as solids at 0 K, so in a crystal that hydrogen reduces easily the true formation energy is higher.", "Only its likeliest places were calculated, so a lower one may have been missed. Only the nearest neighbours are listed, so longer bonds may be left out. HSE06 often makes so wide a gap too narrow, by a few tenths of an eV or, in the widest, by over 2 eV, so levels may lie further from one edge or both than is given, and one just inside the true gap may be missed. The edges' error also passes into the formation energies of charged states, and of those with a shallow or localised carrier.", "The remaining notes are on the crystal's structure and ground state.", "r²SCAN puts Cu's and Ag's filled d levels too high, so such a compound's gap is typically 0.6 to 1.1 eV too narrow, and can close."], "values": {"host_band_gap_eV": 2.85, "stable_charges": [1, -1], "further_charges_may_be_stable": true, "transition_levels": [{"charges": "+1/-1", "above_valence_band_eV": 1.18, "below_conduction_band_eV": 1.67}], "formation_energy_with_fermi_level_at_valence_band_top_eV": {"+1": 0.86, "0": 2.09, "-1": 3.22}, "formation_energy_with_fermi_level_in_mid_gap_eV": 1.8, "growth_for_these_energies": {"favours_the_defect": "most", "chemical_potentials_from_elements_at_0_K_eV": {"H": -0.71}, "in_equilibrium_with": ["H₂ gas at 1000 K and 1 bar"]}, "capture_of_a_carrier": {"charge_before": 1, "captures": "electron", "zero_phonon_line_eV": 1.62, "relaxation_energy_eV": 1.78, "mean_phonon_energy_meV": null, "huang_rhys_factor": null, "classical_barrier_to_nonradiative_capture_eV": null, "emission_peak_if_radiative_eV": null, "emission_width_at_300_K_eV": null}}, "structure": {"cell": {"a": 11.871, "b": 5.365, "c": 5.369, "beta": 116.57}, "sites": [["Cu", "4c", 0.1321, 0, 0.8676], ["Al", "4c", 0.1274, 0.5205, 0.3839], ["Se", "2a", 0, 0.2625, 0], ["S", "2b", 0, 0.7578, 0.5], ["S", "4c", 0.2501, 0.2652, 0.7413]], "relaxed_in": "r²SCAN", "starting_structure": "a calculated one from the Open Quantum Materials Database"}, "ground_state": {"method": "r²SCAN", "program": "our DFT code", "energy_above_hull_meV_per_atom": 5, "magnetic_order": "none"}, "notes_on_the_results": {"notes": ["Aligned by the mean electrostatic potential, HSE06's valence-band top lies 0.79 eV below r²SCAN's, and its conduction-band bottom 0.03 eV above r²SCAN's, whose gap is 2.03 eV with the supercell's settings. Unless it is said below, a deep level stays put while those edges move, so its depth changes by that edge's shift.", "The level (+1/−1) takes more than one electron at once, but there the charge 0 lies 0.05 eV higher, so near that a negative U isn't shown.", "At a charge of +1, it has 1 S at 1.40 Å, and one Cu atom has moved 0.8 Å away from it. At a charge of −1, it has 2 Al at 1.74 to 1.79 Å.", "At a charge of +1 the defect can capture an electron from the conduction-band bottom, which frees 1.62 eV. The atoms then rearrange, by 10.0 amu^½ Å in mass-weighted distance, and give 1.78 eV to phonons, which is more than that, so it gives off no light. Of that relaxation, 0.06 eV is the correction for the cell's size, mostly for the ions' polarisation beyond it. The motion and its forces are only those within the cell. An atom moves by 1.5 Å or more, so that distance is too long if a like site lies nearer. By the forces that set off that motion, the phonons' mean energy is 59 meV, and so the Huang–Rhys factor is 30. The two states' parabolas cross 0.00 eV up, which is the classical barrier to capture without light. Any error in HSE06's gap passes into these energies. This capture is at the level (+1/0), 1.23 eV above the valence-band top and 1.62 eV below the conduction-band bottom. That isn't among the levels above, since the state at a charge of 0 misses being stable by 0.05 eV where it comes nearest. In that state, with one unpaired electron and 38% of the atoms' spin on one Cu, it has 1 Cu at 1.67 Å and 1 Al at 1.97 Å. One pair of parabolas doesn't describe so long a move, so the phonons' energy, the Huang–Rhys factor and the barrier can't be trusted. In our tests in GaN, this method's emission peaks were 0.15 to 0.9 eV too low."]}, "run_times": {"this_property": ["Our DFT code, r²SCAN single point (8 atoms, 60 k-points): 7 s on 4 vCPUs (AMD EPYC).", "Our DFT code, HSE06 single point with band energies (8 atoms, 60 k-points, bands at 2 k-points): 55 s on 16 vCPUs (AMD EPYC).", "Our DFT code, r²SCAN single point with band energies (8 atoms, 128 k-points, bands at 4 k-points): 12 s on 4 vCPUs (AMD EPYC).", "Our DFT code, r²SCAN DFPT Γ-point phonons, permittivity and Born charges with their ground state (8 atoms, 96 k-points, further k-points of its own for the field's response): 36 s on 16 vCPUs (AMD EPYC).", "pydefect, finite-size charge corrections, 21 runs: 2 to 3 s each on 4 vCPUs (AMD EPYC), summing to 46 s.", "Its runs, timed or not, include those on the perfect crystal, and any on an element, but not those behind its hull of competing phases."]}}